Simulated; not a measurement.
{"material": "amorphous SiO₂/largely crystalline HfO₂ with an oxide layer of 75% Ba and 25% Ga", "family": "dipole layers between amorphous silica and largely crystalline hafnia", "design": {"dopant": "Ba", "codopant": "Ga", "share": 25}, "added_cations_1e14_per_cm2": {"Ba": 5.44, "Ga": 1.81}, "method": "Learned potentials made this structure. NEP89 quenched the two films, and PET-MAD relaxed them, and then, with every mass set to 25 u, melted the middle of the stack at 5000 K, held it at 3200 K for 4.5 ps, cooled it to 1400 K in 9 ps and then to 100 K, and relaxed it. r²SCAN at 500 eV (PAW, Γ point, dipole correction) then relaxed it for up to 12 steps, towards 0.12 eV/Å. Atoms tagged 0 stayed where the potentials put them, and those tagged 2 moved as one body. The undoped stacks' and crystalline oxides' values were calculated beforehand in the DFT code, with the same PAW files. A threshold shift is the vacuum step of a blank, which is the same stack with a layer of HfO₂, less this stack's.", "check_against_measurements": "This method missed its check: for six elements, differences between mean shifts were 0.32 V off, where 0.25 was allowed and predicting no change gives 0.44. That supports a large change's direction, and not its size. The other quantities are unchecked. No measured shift was compared for Ba. No measured shift was compared for Ga.", "limits": "There is no silicon channel, gate metal or fixed charge, and the layer was put at the interface by hand. The potentials have no explicit long-range electrostatics. PET-MAD's energies favour large dipoles more than r²SCAN's do, so it probably exaggerates differences between layers. The slab's free faces can set its gap. The melt's height is fixed by an assumed volume for each oxide, which the added thickness mostly repeats.", "note": "This is one small glass. Its step scatters from glass to glass by 0.6 to 1.2 V, depending on the layer, so only the mean of many is a prediction. A state's shares are as the DFT code divides it among the atoms, and another division would give other shares.", "zero_of_the_shifts": "The blank only adds HfO₂ to HfO₂, which should shift nothing, yet its vacuum step lies 0.26 ± 0.05 V from that of the stack with no layer, for an unknown cause. So the zero of these shifts is unsure by about that much, and those from the blank were mostly more negative than the measured ones.", "threshold_shift_of_all_cells_V": {"mean": -0.986, "standard_error": 0.088, "cells": 128, "mean_from_the_stack_with_no_layer": -0.721}, "r2SCAN": {"vacuum_step_hafnia_less_silica_eV": -0.665, "slab_gap_eV": 4.046, "highest_filled_state_shares": {"O": 0.91, "Si": 0.0, "Hf": 0.05, "Ba": 0.04, "Ga": 0.0}, "lowest_empty_state_shares": {"O": 0.55, "Si": 0.07, "Hf": 0.22, "Ba": 0.11, "Ga": 0.05}, "threshold_shift_V": -0.351, "largest_force_left_eV_per_angstrom": 0.08, "dopants": {"Ba": {"effective_coordination_number": 6.14, "oxygen_bond_angstrom": 2.742, "share_of_its_oxygens_on_Si": 0.47, "share_of_its_oxygens_on_Hf": 0.59}, "Ga": {"effective_coordination_number": 4.39, "oxygen_bond_angstrom": 1.881, "share_of_its_oxygens_on_Si": 0.67, "share_of_its_oxygens_on_Hf": 0.33}}, "Si_O_Si_bridges": 42, "oxygens_on_one_Si": 12, "O_O_bonds": 0}, "structure_from_the_learned_potentials": {"cell_angstrom": [10.5, 10.5, 30.0], "elements": "O Si O O O Si Si Si Si O O Si O O O O Si O O O O O O Si O Si O O O O O Si O O O O Si O O Si O O Si O Si Si O O O Si Si Si Si O Si Si O Si O O O Si Si O O O O O O O O O O Hf O O O Hf Hf Hf O O O Hf O O O O Hf Hf Hf Hf O Hf Hf O O O O O Hf Hf O O O Hf Hf Hf O O O O O O O Hf O O O O O O O Hf O O Hf Hf Hf O O Hf O O O O Hf O O O O O O Hf Ba O O O Ba Ga O Ga Ba O Ba O O Ba O O Ba", "tags": "10011101111111000001100011010111011110101011100001010001110100000111000122221112212121111111212211222121222122221112111221121212211122112211221211111111111111111", "positions_angstrom": [[4.469, 0.67, 11.895], [4.524, 10.298, 6.056], [1.972, 4.996, 6.602], [3.07, 10.403, 9.895], [1.853, 4.686, 10.791], [1.608, 1.497, 16.214], [3.104, 3.962, 7.173], [1.813, 6.807, 14.3], [5.466, 9.956, 11.455], [0.853, 9.218, 10.139], [7.233, 5.31, 10.771], [1.931, 10.045, 10.989], [3.393, 2.561, 10.235], [7.368, 2.585, 10.295], [4.598, 0.019, 7.694], [3.506, 0.895, 5.393], [0.924, 6.164, 7.068], [7.426, 4.479, 6.45], [9.435, 8.549, 8.766], [1.308, 5.838, 13.041], [6.914, 0.108, 11.672], [1.912, 10.171, 6.998], [0.801, 6.593, 8.637], [9.848, 1.529, 6.401], [1.929, 5.817, 15.572], [7.58, 5.699, 12.332], [3.828, 8.836, 5.832], [8.71, 1.782, 12.36], [4.62, 3.964, 6.506], [0.224, 1.332, 15.299], [2.934, 7.032, 11.285], [0.18, 7.816, 9.577], [3.237, 8.404, 8.351], [3.37, 2.754, 12.904], [6.272, 5.511, 13.286], [3.352, 7.269, 13.864], [3.286, 1.774, 11.63], [7.57, 10.186, 7.65], [8.294, 7.055, 12.647], [2.565, 8.672, 6.877], [1.754, 1.059, 11.633], [9.697, 3.078, 6.807], [7.909, 2.966, 13.235], [5.016, 8.672, 12.36], [3.514, 8.028, 12.456], [2.15, 1.126, 6.276], [9.974, 0.565, 7.714], [9.91, 5.659, 6.684], [6.497, 2.114, 7.037], [3.358, 4.195, 10.226], [7.138, 0.727, 6.466], [7.926, 1.23, 11.018], [8.919, 4.444, 7.155], [8.658, 4.427, 8.774], [4.135, 9.626, 8.979], [7.337, 4.137, 9.692], [5.404, 9.385, 9.931], [1.563, 6.137, 11.45], [6.092, 4.233, 8.652], [0.938, 8.079, 14.539], [2.488, 2.455, 7.172], [8.942, 10.105, 8.532], [6.124, 3.7, 7.108], [1.508, 7.546, 6.394], [8.492, 1.073, 5.621], [8.562, 4.367, 12.706], [8.792, 0.353, 9.978], [0.228, 6.925, 10.951], [3.309, 4.565, 8.638], [6.03, 0.002, 5.52], [0.724, 1.404, 5.544], [4.465, 4.689, 11.278], [3.518, 2.656, 22.789], [5.268, 3.773, 23.07], [0.021, 5.183, 22.588], [5.261, 5.144, 24.539], [3.418, 3.83, 18.307], [8.607, 2.681, 19.289], [6.95, 5.342, 20.404], [7.02, 1.19, 24.18], [7.018, 10.433, 22.598], [9.692, 7.449, 16.743], [1.767, 10.394, 24.552], [1.909, 2.636, 19.343], [7.015, 7.907, 22.781], [5.314, 9.597, 20.966], [1.535, 0.988, 20.383], [8.752, 9.07, 20.998], [3.338, 4.667, 16.351], [5.377, 7.885, 17.955], [10.458, 5.158, 20.354], [0.027, 10.123, 20.44], [3.506, 5.184, 22.588], [8.792, 7.8, 18.36], [8.771, 3.772, 23.073], [8.764, 5.147, 24.54], [6.641, 1.426, 19.419], [5.368, 3.993, 20.794], [8.773, 10.394, 24.55], [5.268, 10.395, 24.553], [5.265, 9.025, 23.08], [3.412, 10.201, 20.386], [3.515, 10.432, 22.596], [1.783, 9.047, 20.979], [0.02, 2.657, 22.791], [3.511, 6.435, 24.174], [1.768, 3.774, 23.077], [7.198, 10.301, 20.526], [0.02, 10.434, 22.592], [0.014, 7.908, 22.784], [5.272, 2.337, 24.599], [1.76, 7.587, 24.603], [10.428, 3.556, 19.047], [7.029, 4.051, 18.763], [3.827, 1.569, 19.632], [3.519, 1.188, 24.18], [8.713, 6.266, 19.738], [7.263, 9.384, 18.698], [5.4, 9.583, 16.788], [1.771, 2.337, 24.607], [5.266, 7.584, 24.602], [3.708, 8.846, 18.956], [1.252, 1.597, 17.775], [7.013, 6.437, 24.169], [0.944, 6.436, 19.374], [7.011, 5.183, 22.584], [5.201, 2.897, 18.992], [8.766, 9.025, 23.076], [0.02, 1.186, 24.18], [2.547, 0.261, 15.881], [5.827, 6.809, 19.73], [6.723, 0.425, 17.349], [7.022, 2.658, 22.786], [8.761, 7.587, 24.6], [6.319, 2.775, 13.135], [8.997, 1.058, 20.373], [1.764, 9.025, 23.077], [3.513, 7.908, 22.79], [10.206, 9.278, 18.714], [1.696, 4.011, 20.887], [1.765, 5.145, 24.55], [8.769, 2.338, 24.606], [8.63, 3.969, 20.957], [0.014, 6.439, 24.173], [8.99, 8.551, 14.448], [4.594, 4.258, 14.929], [7.738, 0.195, 15.607], [8.483, 2.953, 14.755], [4.593, 1.151, 14.811], [4.978, 4.168, 13.022], [5.568, 2.097, 17.119], [9.0, 1.517, 15.783], [1.634, 8.461, 17.12], [4.311, 6.346, 17.174], [6.979, 5.032, 15.987], [7.115, 7.179, 17.278], [2.467, 9.261, 12.294], [0.751, 3.207, 13.41], [2.263, 2.944, 15.748], [8.503, 1.827, 17.497], [3.28, 6.323, 20.287]]}, "structure_after_r2SCAN": {"cell_angstrom": [10.5, 10.5, 30.0], "elements": "O Si O O O Si Si Si Si O O Si O O O O Si O O O O O O Si O Si O O O O O Si O O O O Si O O Si O O Si O Si Si O O O Si Si Si Si O Si Si O Si O O O Si Si O O O O O O O O O O Hf O O O Hf Hf Hf O O O Hf O O O O Hf Hf Hf Hf O Hf Hf O O O O O Hf Hf O O O Hf Hf Hf O O O O O O O Hf O O O O O O O Hf O O Hf Hf Hf O O Hf O O O O Hf O O O O O O Hf Ba O O O Ba Ga O Ga Ba O Ba O O Ba O O Ba", "tags": "10011101111111000001100011010111011110101011100001010001110100000111000122221112212121111111212211222121222122221112111221121212211122112211221211111111111111111", "positions_angstrom": [[4.402, 0.643, 11.882], [4.524, 10.298, 6.056], [1.972, 4.996, 6.602], [3.045, 10.39, 9.878], [1.779, 4.664, 10.722], [1.358, 1.275, 16.185], [3.104, 3.962, 7.173], [1.668, 6.673, 14.296], [5.401, 9.919, 11.48], [0.846, 9.182, 10.129], [7.193, 5.205, 10.822], [1.904, 10.029, 10.972], [3.344, 2.544, 10.222], [7.356, 2.532, 10.249], [4.598, 0.019, 7.694], [3.506, 0.895, 5.393], [0.924, 6.164, 7.068], [7.426, 4.479, 6.45], [9.435, 8.549, 8.766], [1.22, 5.739, 12.996], [6.853, 0.072, 11.661], [1.912, 10.171, 6.998], [0.801, 6.593, 8.637], [9.848, 1.529, 6.401], [1.772, 5.598, 15.504], [7.461, 5.601, 12.398], [3.828, 8.836, 5.832], [8.628, 1.74, 12.372], [4.62, 3.964, 6.506], [-0.028, 1.156, 15.275], [2.843, 7.009, 11.3], [0.154, 7.796, 9.578], [3.237, 8.404, 8.351], [3.269, 2.715, 12.898], [6.14, 5.406, 13.336], [3.187, 7.234, 13.889], [3.223, 1.752, 11.612], [7.57, 10.186, 7.65], [8.164, 6.972, 12.658], [2.565, 8.672, 6.877], [1.695, 1.039, 11.597], [9.697, 3.078, 6.807], [7.771, 2.863, 13.283], [4.917, 8.644, 12.392], [3.409, 7.991, 12.486], [2.15, 1.126, 6.276], [9.974, 0.565, 7.714], [9.91, 5.659, 6.684], [6.497, 2.114, 7.037], [3.303, 4.179, 10.224], [7.138, 0.727, 6.466], [7.877, 1.187, 11.018], [8.919, 4.444, 7.155], [8.658, 4.427, 8.774], [4.135, 9.626, 8.979], [7.334, 4.097, 9.692], [5.368, 9.346, 9.953], [1.484, 6.09, 11.424], [6.092, 4.233, 8.652], [0.715, 7.873, 14.604], [2.488, 2.455, 7.172], [8.942, 10.105, 8.532], [6.124, 3.7, 7.108], [1.508, 7.546, 6.394], [8.492, 1.073, 5.621], [8.439, 4.288, 12.832], [8.774, 0.316, 9.994], [0.149, 6.89, 10.936], [3.309, 4.565, 8.638], [6.03, 0.002, 5.52], [0.724, 1.404, 5.544], [4.371, 4.658, 11.314], [3.198, 2.374, 22.83], [4.948, 3.491, 23.111], [-0.298, 4.901, 22.629], [4.942, 4.862, 24.58], [3.139, 3.57, 18.317], [8.301, 2.397, 19.35], [6.657, 5.063, 20.448], [6.701, 0.908, 24.221], [6.699, 10.151, 22.639], [9.435, 7.102, 16.831], [1.447, 10.112, 24.593], [1.615, 2.371, 19.358], [6.696, 7.625, 22.822], [4.996, 9.32, 21.007], [1.207, 0.693, 20.334], [8.43, 8.778, 21.033], [3.122, 4.438, 16.36], [5.095, 7.66, 17.981], [10.167, 4.871, 20.399], [-0.288, 9.83, 20.487], [3.187, 4.902, 22.63], [8.495, 7.513, 18.411], [8.452, 3.49, 23.114], [8.445, 4.864, 24.581], [6.338, 1.152, 19.453], [5.057, 3.74, 20.816], [8.454, 10.112, 24.591], [4.949, 10.113, 24.594], [4.946, 8.743, 23.121], [3.097, 9.927, 20.43], [3.195, 10.15, 22.637], [1.469, 8.773, 21.016], [-0.299, 2.375, 22.832], [3.192, 6.153, 24.215], [1.449, 3.492, 23.118], [6.883, 10.018, 20.565], [-0.3, 10.152, 22.633], [-0.305, 7.626, 22.825], [4.952, 2.055, 24.64], [1.441, 7.305, 24.644], [10.115, 3.274, 19.096], [6.733, 3.776, 18.806], [3.526, 1.312, 19.697], [3.2, 0.905, 24.221], [8.425, 5.968, 19.765], [6.964, 9.127, 18.73], [5.129, 9.366, 16.813], [1.451, 2.054, 24.648], [4.946, 7.302, 24.643], [3.421, 8.592, 18.986], [0.985, 1.421, 17.735], [6.694, 6.155, 24.21], [0.674, 6.142, 19.438], [6.691, 4.901, 22.625], [4.895, 2.622, 19.03], [8.447, 8.743, 23.117], [-0.299, 0.904, 24.221], [2.28, 0.022, 15.874], [5.572, 6.546, 19.739], [6.46, 0.189, 17.384], [6.703, 2.376, 22.827], [8.442, 7.305, 24.642], [6.191, 2.671, 13.113], [8.68, 0.767, 20.419], [1.444, 8.743, 23.118], [3.194, 7.626, 22.831], [9.882, 9.021, 18.74], [1.394, 3.718, 20.923], [1.445, 4.863, 24.591], [8.45, 2.055, 24.648], [8.32, 3.693, 20.998], [-0.306, 6.157, 24.214], [8.746, 8.318, 14.594], [4.431, 4.088, 14.974], [7.48, -0.012, 15.634], [8.266, 2.775, 14.823], [4.339, 0.945, 14.837], [4.852, 4.061, 13.054], [5.297, 1.854, 17.147], [8.756, 1.306, 15.817], [1.342, 8.202, 17.201], [4.038, 6.11, 17.215], [6.778, 4.776, 16.091], [6.834, 6.97, 17.276], [2.398, 9.254, 12.304], [0.611, 3.105, 13.446], [2.066, 2.703, 15.706], [8.254, 1.57, 17.542], [3.022, 6.012, 20.313]]}, "run_times": ["melt and quench of 2 cells with the learned potential PET-MAD, 64 runs (161 atoms): 2,061 to 5,702 s each on 4 vCPUs (AMD EPYC, Intel Xeon).", "r²SCAN relaxation, 128 runs (161 atoms): 118 to 1,322 s each on 16 vCPUs (AMD EPYC, Intel Xeon).", "HSE06 single point, 4 runs (161 atoms): 533 to 965 s each on 16 vCPUs (AMD EPYC, Intel Xeon)."]}